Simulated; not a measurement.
{"material": "amorphous B₀.₇Ge₀.₃O₁.₆₅ on GaN", "family": "amorphous insulators on GaN and silicon carbide", "design": {"channel": "GaN", "host": "B", "guest": "Ge", "share": 0.3, "nitrogen": 0}, "what": "one cell of amorphous B₀.₇Ge₀.₃O₁.₆₅", "formula": "B32Ge14O76", "method": "Quenched from the melt with the learned potential PET-MAD, which also gave the vibrations, and relaxed with its cell in r²SCAN (our DFT code). The gap with vibrations is from one snapshot, so its difference from the gap at rest is noisy. A gap is at Γ. It passes over one filled level for every 20 anions, and up to as many empty ones that are spread over fewer than ten atoms. The optical permittivity is from r²SCAN in VASP.", "check_against_measurements": {"summary": "Barriers for holes were compared with 18 photoemission values from three groups, mostly of simple oxides on GaN. A change of insulator within one group's values was 0.63 eV off, against 1.03 eV for predicting no change, but among the metal oxides alone it was hardly better than predicting no change. Barriers for electrons failed the same check (1.6 eV off, no better than no change), and oxynitrides, the interface's own dipole and the other properties are unchecked.", "properties": {"barrier for holes": {"bar": "missed, with an error in a change of 0.63 eV, where 0.5 was allowed and predicting no change gives 1.03", "least_change_taken_as_resolved": "0.65 eV"}}, "failed": {"barrier for electrons": "an error in a change of 1.63 eV, against a bar of 0.50 and 1.60 for predicting no change"}}, "known_limit": "Against 12 measured cases on GaN and SiC, ten of this method's conduction edges were within about 0.8 eV, as often high as low. MgO's was about 3 eV too low, and that of an oxide of Al and Ti 1.5 eV too high. So a change in the barrier for electrons between insulators was no better than predicting none.", "caveats": ["By our own rule, a cell is partly crystallised if its cations' strongest Bragg peak is over half a perfect crystal's. Glassy ones have 0.15 to 0.4 of it, and some lie between.", "The hybrid's gaps of these glasses can miss those of real films by about 2 eV either way. Silica's is 9.9 eV against a measured 8.9 (Afanas'ev and Stesmans, 2000), and MgO's barriers on GaN are 2.3 eV for holes and 0.1 for electrons, against a measured 1.2 and 2.8 (Supardan and colleagues, 2019)."], "quench_ps": 14.4, "partly_crystallised": false, "density_g_cm3": 2.333, "optical_permittivity_zz": 2.162, "gap_ev": {"r2scan": 4.478, "hse06": 5.726, "dielectric_dependent_pbe0": 8.798, "dielectric_dependent_pbe0_with_vibrations": 7.788}, "cations": {"B": {"anions_around": 3.0, "median_bond_angstrom": 1.366}, "Ge": {"anions_around": 4.071, "median_bond_angstrom": 1.745}}, "largest_force_left_ev_angstrom": 0.053, "structure_from_learned_potential": {"lattice_angstrom": [[12.116, 0.0, 0.0], [0.0, 12.116, 0.0], [0.0, 0.0, 12.116]], "sites_fractional": [["B", 0.3559, 0.6136, 0.1908], ["B", 0.6008, 0.3641, 0.9635], ["O", 0.8556, 0.6459, 0.9872], ["B", 0.3225, 0.0558, 0.8908], ["O", 0.7772, 0.3104, 0.235], ["O", 0.0279, 0.9615, 0.1378], ["O", 0.1427, 0.122, 0.1571], ["Ge", 0.0358, 0.7539, 0.7979], ["Ge", 0.9131, 0.1147, 0.7537], ["O", 0.9207, 0.1195, 0.1951], ["B", 0.4168, 0.9982, 0.327], ["O", 0.218, 0.0714, 0.9366], ["B", 0.3543, 0.4233, 0.2561], ["O", 0.171, 0.1172, 0.5475], ["O", 0.3568, 0.0708, 0.3866], ["O", 0.0439, 0.1301, 0.694], ["B", 0.9389, 0.9025, 0.8295], ["Ge", 0.8226, 0.4532, 0.7316], ["O", 0.8831, 0.2271, 0.8409], ["Ge", 0.4237, 0.8206, 0.1842], ["O", 0.8047, 0.5707, 0.6483], ["O", 0.6075, 0.1628, 0.3396], ["O", 0.6751, 0.7711, 0.3826], ["O", 0.5323, 0.8193, 0.6649], ["O", 0.844, 0.7453, 0.4775], ["Ge", 0.2405, 0.4165, 0.0534], ["O", 0.8521, 0.2794, 0.0251], ["O", 0.9825, 0.482, 0.2434], ["B", 0.0554, 0.4356, 0.1754], ["O", 0.6181, 0.574, 0.7022], ["O", 0.3214, 0.7192, 0.2064], ["B", 0.7194, 0.3817, 0.3039], ["B", 0.613, 0.0509, 0.3219], ["O", 0.3716, 0.9433, 0.2396], ["O", 0.1629, 0.7575, 0.737], ["B", 0.3982, 0.5623, 0.989], ["O", 0.4757, 0.8348, 0.8532], ["O", 0.3175, 0.7987, 0.6012], ["B", 0.914, 0.2258, 0.9484], ["B", 0.7009, 0.6104, 0.6336], ["O", 0.2065, 0.2968, 0.981], ["O", 0.4135, 0.0565, 0.5738], ["O", 0.7011, 0.0028, 0.2698], ["B", 0.5146, 0.8804, 0.7571], ["O", 0.0605, 0.3213, 0.1669], ["B", 0.4408, 0.8849, 0.948], ["O", 0.3092, 0.4991, 0.9578], ["Ge", 0.4455, 0.7443, 0.5771], ["O", 0.8901, 0.0038, 0.8401], ["O", 0.1272, 0.491, 0.1079], ["O", 0.4844, 0.434, 0.6982], ["O", 0.2287, 0.2956, 0.3931], ["O", 0.7152, 0.4921, 0.2863], ["B", 0.7426, 0.0293, 0.1699], ["O", 0.817, 0.1202, 0.6477], ["B", 0.8086, 0.1935, 0.5631], ["O", 0.5414, 0.7715, 0.2497], ["O", 0.0698, 0.3373, 0.5532], ["O", 0.0172, 0.6347, 0.3586], ["B", 0.67, 0.2256, 0.4099], ["B", 0.9278, 0.0122, 0.1509], ["B", 0.1157, 0.0641, 0.6334], ["O", 0.946, 0.398, 0.6838], ["B", 0.8986, 0.5914, 0.8971], ["O", 0.0614, 0.7395, 0.5585], ["Ge", 0.1755, 0.8266, 0.5982], ["B", 0.3415, 0.2965, 0.4076], ["O", 0.6218, 0.3268, 0.0678], ["O", 0.622, 0.471, 0.9384], ["O", 0.853, 0.6258, 0.2531], ["O", 0.339, 0.5345, 0.269], ["O", 0.6733, 0.3384, 0.3969], ["O", 0.3238, 0.3683, 0.162], ["O", 0.4801, 0.7606, 0.4367], ["O", 0.4579, 0.8305, 0.045], ["O", 0.6624, 0.658, 0.9466], ["O", 0.4749, 0.5943, 0.9137], ["O", 0.008, 0.1682, 0.9791], ["O", 0.8835, 0.2753, 0.5415], ["O", 0.3497, 0.1112, 0.7966], ["O", 0.7241, 0.1724, 0.4917], ["B", 0.7341, 0.7319, 0.4692], ["O", 0.992, 0.623, 0.8431], ["Ge", 0.5769, 0.3329, 0.7441], ["Ge", 0.4629, 0.0958, 0.704], ["Ge", 0.9815, 0.7499, 0.4413], ["O", 0.9212, 0.8326, 0.7408], ["O", 0.5437, 0.9906, 0.757], ["Ge", 0.031, 0.2013, 0.2355], ["Ge", 0.1284, 0.2336, 0.475], ["O", 0.7162, 0.5908, 0.1184], ["O", 0.7162, 0.3571, 0.7125], ["O", 0.8442, 0.4958, 0.867], ["O", 0.5639, 0.2939, 0.884], ["O", 0.6742, 0.6784, 0.5494], ["O", 0.8295, 0.9658, 0.1297], ["O", 0.0323, 0.1881, 0.3752], ["O", 0.1914, 0.8866, 0.4558], ["O", 0.3897, 0.2327, 0.4874], ["B", 0.5137, 0.54, 0.6697], ["B", 0.1132, 0.0085, 0.1935], ["O", 0.528, 0.9837, 0.3488], ["O", 0.4432, 0.6022, 0.6096], ["Ge", 0.1469, 0.1701, 0.0069], ["O", 0.5403, 0.2124, 0.6768], ["B", 0.3869, 0.1194, 0.4853], ["O", 0.0147, 0.8691, 0.3646], ["B", 0.7476, 0.6325, 0.0181], ["B", 0.5853, 0.5775, 0.9326], ["B", 0.1215, 0.9078, 0.3745], ["B", 0.9647, 0.335, 0.5941], ["O", 0.7006, 0.1145, 0.1081], ["O", 0.1317, 0.9577, 0.658], ["O", 0.388, 0.9849, 0.9477], ["O", 0.0157, 0.861, 0.9021], ["O", 0.4154, 0.5869, 0.0977], ["B", 0.952, 0.5842, 0.285], ["Ge", 0.7377, 0.2533, 0.1089], ["O", 0.1564, 0.9798, 0.2889], ["B", 0.564, 0.7687, 0.3613], ["B", 0.7631, 0.5679, 0.2168], ["O", 0.4003, 0.3642, 0.3409]]}, "structure_after_r2scan": {"lattice_angstrom": [[12.551, -0.145, 0.558], [-0.145, 12.567, 0.504], [0.558, 0.504, 11.681]], "sites_fractional": [["B", 0.3301, 0.6475, 0.1905], ["B", 0.6052, 0.3733, 0.9596], ["O", 0.838, 0.5932, 0.9829], ["B", 0.3276, 0.0684, 0.9022], ["O", 0.795, 0.3192, 0.2218], ["O", 0.0313, 0.9913, 0.1396], ["O", 0.1391, 0.146, 0.1608], ["Ge", 0.017, 0.7236, 0.7912], ["Ge", 0.9175, 0.0707, 0.7727], ["O", 0.9247, 0.1354, 0.2062], ["B", 0.4294, 0.0114, 0.3272], ["O", 0.2342, 0.0932, 0.9644], ["B", 0.3399, 0.451, 0.2508], ["O", 0.1769, 0.0946, 0.5444], ["O", 0.3744, 0.0911, 0.375], ["O", 0.0442, 0.0866, 0.6983], ["B", 0.9381, 0.8655, 0.8512], ["Ge", 0.8124, 0.4497, 0.6981], ["O", 0.8854, 0.1848, 0.8461], ["Ge", 0.4359, 0.8391, 0.1941], ["O", 0.8008, 0.5722, 0.617], ["O", 0.6249, 0.1543, 0.3705], ["O", 0.6827, 0.7861, 0.3721], ["O", 0.5028, 0.8355, 0.6499], ["O", 0.8438, 0.7709, 0.4618], ["Ge", 0.2336, 0.4394, 0.0421], ["O", 0.8879, 0.2859, 0.0089], ["O", 0.9828, 0.487, 0.2561], ["B", 0.049, 0.4436, 0.1782], ["O", 0.6224, 0.5655, 0.7018], ["O", 0.3328, 0.7441, 0.2337], ["B", 0.7461, 0.368, 0.3134], ["B", 0.6217, 0.0543, 0.3333], ["O", 0.3867, 0.9563, 0.2464], ["O", 0.1467, 0.7276, 0.7319], ["B", 0.3668, 0.5965, 0.9851], ["O", 0.4447, 0.8446, 0.8487], ["O", 0.3046, 0.7645, 0.5789], ["B", 0.9353, 0.2187, 0.9349], ["B", 0.7018, 0.6154, 0.6256], ["O", 0.2146, 0.3213, 0.9759], ["O", 0.42, 0.0732, 0.5675], ["O", 0.7073, 0.0161, 0.2697], ["B", 0.4919, 0.8892, 0.7456], ["O", 0.0554, 0.3334, 0.1778], ["B", 0.4306, 0.8941, 0.9491], ["O", 0.3134, 0.5177, 0.9365], ["Ge", 0.4375, 0.7399, 0.5789], ["O", 0.9052, 0.9646, 0.8773], ["O", 0.1155, 0.4997, 0.0943], ["O", 0.4908, 0.431, 0.7007], ["O", 0.2204, 0.2875, 0.3894], ["O", 0.7383, 0.4753, 0.3117], ["B", 0.7541, 0.0544, 0.1659], ["O", 0.8239, 0.0726, 0.6716], ["B", 0.8199, 0.1533, 0.5869], ["O", 0.5562, 0.7969, 0.2415], ["O", 0.0695, 0.3014, 0.5747], ["O", 0.0044, 0.6371, 0.3595], ["B", 0.6977, 0.2018, 0.4321], ["B", 0.9348, 0.0393, 0.1536], ["B", 0.1196, 0.0313, 0.6345], ["O", 0.9358, 0.3999, 0.6558], ["B", 0.8686, 0.5569, 0.878], ["O", 0.0489, 0.7361, 0.5564], ["Ge", 0.1707, 0.8068, 0.5902], ["B", 0.3272, 0.3048, 0.4012], ["O", 0.6662, 0.3588, 0.05], ["O", 0.5446, 0.4619, 0.9517], ["O", 0.8551, 0.6213, 0.2487], ["O", 0.3414, 0.5578, 0.2627], ["O", 0.716, 0.3094, 0.4146], ["O", 0.3055, 0.4023, 0.1598], ["O", 0.4913, 0.7549, 0.4353], ["O", 0.4654, 0.8449, 0.0454], ["O", 0.655, 0.6183, 0.9577], ["O", 0.4692, 0.6294, 0.9502], ["O", 0.0362, 0.1815, 0.949], ["O", 0.8886, 0.2395, 0.5732], ["O", 0.3579, 0.124, 0.7992], ["O", 0.745, 0.1388, 0.5113], ["B", 0.7376, 0.7524, 0.4626], ["O", 0.9573, 0.5947, 0.8104], ["Ge", 0.5828, 0.3327, 0.7347], ["Ge", 0.4664, 0.1042, 0.6968], ["Ge", 0.9792, 0.7506, 0.436], ["O", 0.9236, 0.8241, 0.7467], ["O", 0.5345, 0.9925, 0.7416], ["Ge", 0.0292, 0.2104, 0.2483], ["Ge", 0.1278, 0.2123, 0.4848], ["O", 0.7073, 0.5819, 0.1438], ["O", 0.7132, 0.3585, 0.6723], ["O", 0.8076, 0.4746, 0.8435], ["O", 0.597, 0.2993, 0.8816], ["O", 0.6775, 0.7006, 0.5564], ["O", 0.8426, 0.0017, 0.1212], ["O", 0.032, 0.1762, 0.3915], ["O", 0.1937, 0.8788, 0.4441], ["O", 0.3775, 0.2424, 0.4802], ["B", 0.5194, 0.5378, 0.6777], ["B", 0.1157, 0.0294, 0.1901], ["O", 0.5326, 0.9904, 0.3519], ["O", 0.4493, 0.6063, 0.6338], ["Ge", 0.1572, 0.1963, 0.0041], ["O", 0.5485, 0.2171, 0.6739], ["B", 0.3909, 0.1353, 0.4758], ["O", 0.0316, 0.8625, 0.3481], ["B", 0.7339, 0.5977, 0.0281], ["B", 0.558, 0.5696, 0.954], ["B", 0.1315, 0.9035, 0.3607], ["B", 0.962, 0.311, 0.6027], ["O", 0.715, 0.142, 0.1065], ["O", 0.14, 0.9286, 0.6589], ["O", 0.3812, 0.9893, 0.9552], ["O", 0.9968, 0.7982, 0.9183], ["O", 0.3143, 0.6391, 0.0774], ["B", 0.948, 0.5853, 0.2882], ["Ge", 0.7646, 0.2732, 0.092], ["O", 0.1672, 0.9864, 0.2745], ["B", 0.5758, 0.7798, 0.3554], ["B", 0.7686, 0.5589, 0.2319], ["O", 0.3796, 0.3873, 0.3371]]}, "run_times": ["r²SCAN and HSE06 on the channel's crystal in our DFT code (4 atoms): 11 s on 16 vCPUs (Intel Xeon).", "melt, quench and vibrations of the glass with PET-MAD, 6 runs (122 atoms): 2,634 to 3,146 s each on 4 vCPUs (AMD EPYC).", "r²SCAN relaxation of the glass in our DFT code, 6 runs (122 atoms): 515 to 934 s each on 16 vCPUs (AMD EPYC, Intel Xeon).", "levels of the glass in our DFT code, once with HSE06 and twice with dielectric-dependent PBE0, 6 runs (122 atoms): 294 to 739 s each on 16 vCPUs (AMD EPYC, Intel Xeon).", "melt and quench of the insulator on the channel with PET-MAD, 10 runs (307 atoms): 1,270 to 3,228 s each on 16 vCPUs (AMD EPYC).", "r²SCAN relaxation of the stack in our DFT code, 10 runs (397 atoms): 506 to 1,417 s each on 16 vCPUs (Intel Xeon)."]}